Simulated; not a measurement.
{"what": "Modifying a surface, as before an etch: added H, on bare Si(111), with adatoms and rest atoms (2×2)", "coverage": "4 H atoms in the cell, which is 2.6 per nm², or 1/3 for each (1×1) cell of the unreconstructed face", "series": "The coverage changes, through 2, 4, 6, 8, 12, 16, 18 and 24 in the cell.", "method": "Plane-wave PAW DFT in our DFT code, with a smooth cutoff centred on 570 eV, a Γ-centred 3×3 mesh, a dipole correction, and Gaussian smearing of 0.02 eV, extrapolated to zero. Slabs and gases were relaxed in r²SCAN+rVV10. RPBE, rev-vdW-DF2 and HSE06 are single points on the r²SCAN+rVV10 structures and lattice, and of those only rev-vdW-DF2 has dispersion. The cell keeps the untreated lattice, so a modified layer can be strained. Energies have no zero-point, thermal or spin–orbit terms, and none is a barrier. Each slab's energy had a search for lower electronic states, spin-polarised ones included (a lighter one in HSE06). Each gas is the lowest of a few shapes, in each functional's own lowest spin, which needn't be the measured ground state.", "starting_surface": "H₁₂Si₇₅, over 153.5 Å². The slab was cut from the bulk crystal, with 3 bilayers, adatoms on T4 sites and an H-capped back. The lowest bilayer and its H are held. The (2×2) pattern is a model of the real face's larger 7×7 reconstruction.", "search": "Basin hopping with short anneals, on the learned potentials PET-MAD-XS and PET-MAD-S (1.6), which have no spin, tried 3,910 structures, with the added atoms on the surface, in its bonds and beneath it. From the lowest, 200 more were tried on another learned potential. The lowest structures at a neighbouring coverage (after a further search) and with other added elements were also tried here, first on a learned potential. The surface's own atoms could move, but none was added or lost. A structure didn't count if a molecule had come off (but for a hydride that hydrogen bonds hold), if two like added atoms had bonded, if one lay among the held atoms, or if it stood over 6 Å above the starting top. DFT calculated 18 of them and relaxed 6, with PET-MAD-S choosing the optimiser's steps. DFT ranked them without spin, apart from the few that had a search for lower states, and then tried 2 of the others again with spin. The lowest in this cell needn't be the real surface's form, nor one that it can reach.", "known_errors": "This kind's check against measurements passed for structures, and missed for energies and levels. In r²SCAN+rVV10, 25 bond lengths of adatoms on metals, Si and Ge were off by a mean 1.3% (0.03 Å), and the commonest site was right in all 30 layers, though for I on Ni(100) the lowest structure was a rebuilt one, and not the measured overlayer. It overbound H, O, Cl and I on metals by a mean 12% of the bond to the free atom (0.41 eV in 14 cases, against a mark of 8%), and by 28% in the four with a halogen. On those 14, rev-vdW-DF2 erred by 12% and RPBE by 5%. They take the lowest calculated coverage, which can be below the measured one. In r²SCAN+rVV10, eight changes of a work function, ionisation energy or electron affinity were off by a mean 38% (0.51 eV, against a mark of 25%), and 11 of 12 measured signs were right. The largest error was 87% (2.6 eV), for O on diamond, where the search found a rebuilt layer that the real surface needn't have. No binding energy was checked on a semiconductor. Against nine measured enthalpies of reactions among main-group gases, the bare electronic energies were off by a mean 2% (0.16 eV) in r²SCAN+rVV10, 8% in RPBE, 5% in rev-vdW-DF2 and 2% in HSE06. Against four of tungsten's fluorides, which also lack spin–orbit coupling, r²SCAN+rVV10 overbound by a mean 7% (0.9 eV). Removal energies haven't been checked against measurements, and aren't etch rates. They can jump by several eV between coverages, with how well the hole heals. Of about 1,600 whose remaining atoms another calculation also reached, a fifth were over 10% lower with the rest in its lowest known form. RPBE's removal energies can be far below the others'. In one test each on Si, TiN and HfO₂, relaxing the slabs in RPBE at its own volume raised them by 1, 5 and 19% (up to 0.65 eV), which closed under a fifth of that difference. A second search, twice as hard and from another seed, ended over 0.05 eV a cell above or below the first in 3 of 78 plain overlayers, and in 33 of 76 rebuilt layers. Those 33 differed by a median 3% of the mean reaction energy (0.04 eV), and four by over 10%. On the same structures and one k-point, VASP differed from our DFT code by a mean 0.7% in both 173 reaction energies (0.01 eV) and 100 removal energies (0.03 eV). Lower structures can still have been missed. A rebuilt layer's shift of levels depends on the structure that its search ended in, which all the methods share. In 76 such layers a second search moved it by a mean 22% (0.24 eV) in r²SCAN+rVV10, and by up to 2 eV, with a change of sign. It moved 78 plain overlayers' shifts by a mean 4%, and seven of those by 0.05 to 0.5 eV.", "lowest_structure_in_r²SCAN+rVV10": "Back bonds broken in the cell: 6. Added atoms that lie beneath a neighbour: 0. Atoms other than H, N, O, S and halogens that lie over 1.2 Å from the starting places that they best match: 2 Si (up to 3.8 Å). New bonds among the surface's own atoms: 5 Si–Si.", "reaction_energies_eV (negative is downhill)": [{"reaction": "1/2 H₂(g) → H(surface)", "mean_from_the_starting_surface": {"r²SCAN+rVV10": -1.05, "RPBE": -0.86, "rev-vdW-DF2": -0.88, "HSE06": -1.12}, "methods_on_its_sign": "they agree", "mean_from_2_to_4_in_the_cell": {"r²SCAN+rVV10": -0.99, "RPBE": -0.83, "rev-vdW-DF2": -0.85, "HSE06": -1.09}}, {"reaction": "H(g) → H(surface)", "mean_from_the_starting_surface": {"r²SCAN+rVV10": -3.38, "RPBE": -3.15, "rev-vdW-DF2": -3.31, "HSE06": -3.39}, "methods_on_its_sign": "they agree"}], "taking_off_an_atom": {"about": "The energy to take one atom of the surface into the gas, alone or with ligands from within 5 Å. PET-MAD-S ranked up to 12 unlike atoms that have enough within that reach, mostly with only their own and the nearest others, and DFT relaxed what the easiest of those left behind. That had no further search, so each value is an upper bound on its reaction's energy in this cell. A lone atom was taken from a modified site. Bonds and moves are net changes, since a like atom can drop into the hole. Only these products were tried.", "from_this_surface": [{"leaves_as": "SiH(g)", "its_unpaired_electrons_in_r²SCAN+rVV10": 1, "energy_eV": {"r²SCAN+rVV10": 5.12, "RPBE": 4.75, "rev-vdW-DF2": 5.05, "HSE06": 5.06}, "methods_on_the_sign": "they agree", "bonds_cut": {"Si–Si": 3}, "its_ligands": "It had 1 of its 1 ligand already.", "atoms_tried": 10, "largest_move_of_the_rest_Å": 0.5}, {"leaves_as": "SiH₂(g)", "its_unpaired_electrons_in_r²SCAN+rVV10": 0, "energy_eV": {"r²SCAN+rVV10": 5.35, "RPBE": 4.81, "rev-vdW-DF2": 5.08, "HSE06": 5.34}, "methods_on_the_sign": "they agree", "bonds_cut": {"Si–Si": 3, "Si–H": 1}, "its_ligands": "It had 1 of its 2 ligands, and took 1 from other atoms.", "atoms_tried": 7, "largest_move_of_the_rest_Å": 0.57}], "from_the_starting_surface": [{"leaves_as": "Si(g)", "its_unpaired_electrons_in_r²SCAN+rVV10": 2, "energy_eV": {"r²SCAN+rVV10": 5.23, "RPBE": 4.85, "rev-vdW-DF2": 5.2, "HSE06": 5.11}, "methods_on_the_sign": "they agree", "bonds_cut": {"Si–Si": 4}, "atoms_tried": 5, "largest_move_of_the_rest_Å": 0.53}]}, "the_modified_layer": {"about": "All in r²SCAN+rVV10, as means over each group. For the surface's own atoms, two numbers are the values before and after the modification. Bonds are judged by distance. A back bond joins two of the starting surface's atoms, other than H and terminal groups, and counts as broken once it's 25% longer or another atom has gone into it. ICOHP (more negative for a stronger covalent bond, and not a bond energy) and the bond order ICOBI come from our DFT code's own, still provisional projection, and compare only between bonds of the same elements. Bader's charges are left out where their basins are in doubt. Löwdin's depend on the projection, and show only trends.", "added_atoms": [{"atoms": "4 H, bonded to 1 Si", "height_over_those_Å": 1.5, "Bader_charge_e": -0.66, "Löwdin_charge_e": -0.05, "H–Si": {"length_Å": 1.496, "ICOHP_eV": -5.99, "ICOBI": 0.92}}], "lowest_and_highest_added_atom_over_the_starting_top_Å": [0.37, 1.74], "mean_distance_to_the_nearest_like_added_atom_Å": {"H": 3.99}, "the_surface's_atoms": [{"atoms": "4 Si, bonded to 1 H of the added atoms", "rise_Å": 0.04, "Bader_charge_e": [0.05, 0.71], "change_of_Löwdin_charge_e": 0.15, "back_bonds_an_atom": {"before": 3.8, "kept": 2.5, "broken": 1.2, "new": {"Si": 0.5}}, "kept_back_bonds": {"to": "Si", "length_Å": [2.392, 2.376], "ICOHP_eV": [-5.09, -5.36], "ICOBI": [0.899, 0.931]}}], "broken_back_bonds_in_the_cell": 6, "the_cell's_net_and_summed_absolute_moments_μB": {"after": [-0.0, 1.7]}}, "levels_eV": {"about": "The edges are the highest filled and lowest empty levels on the mesh, from the vacuum over the top face. The whole slab's are often states of its untreated back. They are a thin slab's, which may be surface states, and aren't the bulk's ionisation energy or electron affinity.", "edges": {"r²SCAN+rVV10": {"before": {"whole_slab": [-5.07, -4.35]}, "after": {"whole_slab": [-4.58, -3.97]}}, "HSE06": {"before": {"whole_slab": [-5.21, -4.15]}, "after": {"whole_slab": [-4.73, -3.82]}}}, "rise_of_the_vacuum_level_over_the_held_atoms'_potential": {"r²SCAN+rVV10": -0.23, "RPBE": -0.18, "rev-vdW-DF2": -0.18, "HSE06": -0.19}}, "other_structures": {"others_that_r²SCAN+rVV10_relaxed_to_within_0.01_to_0.2_eV_a_cell": 0, "some_with_other_sites_or_bonds (which needn't be the next lowest)": [{"r²SCAN+rVV10_energy_above_this_one_eV_a_cell": 0.42, "added_atoms": "4 H bonded to 1 Si. Broken bonds of the surface's own: 0."}]}, "structure": {"about": "Relaxed in r²SCAN+rVV10, in Cartesian Å, and without its 60 deepest atoms.", "cell": [[13.315, 0.0, 0.0], [-6.657, 11.531, 0.0], [0.0, 0.0, 29.0]], "added": ["H 1.09 1.92 13.47", "H 8.85 0.05 12.10", "H 8.85 3.80 12.10", "H 5.61 1.92 12.10"], "others": ["Si -2.21 7.71 12.00", "Si 4.45 7.67 12.00", "Si 1.09 1.92 11.97", "Si 8.88 0.00 10.61", "Si 8.88 3.84 10.61", "Si 5.55 1.92 10.61", "Si -4.23 7.73 10.55", "Si 2.43 7.65 10.55", "Si 5.46 5.91 10.55", "Si -1.20 9.46 10.55", "Si -1.18 5.97 10.55", "Si 5.47 9.41 10.55", "Si 2.06 3.63 10.55", "Si 2.06 0.21 10.55", "Si -0.88 1.92 10.55", "Si 1.11 5.75 9.96", "Si -5.54 9.62 9.96", "Si -2.16 3.89 9.92", "Si -2.29 11.52 9.92", "Si 4.37 3.86 9.92", "Si 4.50 11.49 9.92", "Si 1.13 9.54 9.91", "Si 7.79 5.83 9.91", "Si 7.77 1.92 9.80", "Si 4.45 7.66 9.38", "Si -2.21 7.71 9.38", "Si 1.09 1.92 9.28"]}, "run_times": ["r²SCAN+rVV10 relaxation of the starting surface in our DFT code, with other functionals' single points (87 atoms): 509 s on 16 vCPUs (AMD EPYC).", "r²SCAN+rVV10 relaxations of a gas in our DFT code, with other functionals' single points, 5 runs (1 to 3 atoms): 29 to 682 s each on 8 vCPUs (AMD EPYC).", "r²SCAN+rVV10 relaxations with the treatment undone, in our DFT code (87 atoms): 296 s on 16 vCPUs (AMD EPYC 9755).", "r²SCAN+rVV10 relaxations of the surfaces that products leave behind, in our DFT code, with other functionals' single points, 2 runs (86 to 88 atoms): 1,273 to 4,638 s each on 16 vCPUs (AMD EPYC).", "HSE06 single points in our DFT code, from r²SCAN+rVV10's states, 2 runs (87 to 91 atoms): 68 to 85 s each on one H100.", "basin hopping on the learned potentials PET-MAD-XS and PET-MAD-S (1.6), 4 runs (91 atoms): 514 to 952 s each on 16 vCPUs (AMD EPYC, Intel Xeon).", "random changes to structures, with no calculation: 7 s on 4 vCPUs (AMD EPYC).", "relaxations with a learned potential, and not DFT, 5 runs (91 atoms): 1 to 18 s each on one shared H100.", "r²SCAN+rVV10 relaxations of a coverage's candidates in our DFT code, with other functionals' single points, 2 runs (91 atoms): 1,053 to 3,325 s each on 16 vCPUs (AMD EPYC).", "a look for atoms to remove, on the learned potential PET-MAD-S (1.6): 61 s on 16 vCPUs (Intel Xeon)."]}